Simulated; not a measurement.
{"material": "amorphous Sn₆₂Ga₂₀Hf₁₀Si₈ oxide", "family": "amorphous oxide semiconductors", "design": {"base": "Sn", "second": "Hf", "second_percent": 10, "third": "Si", "third_percent": 8, "fourth": "Ga", "fourth_percent": 20}, "nominal_atomic_percent": {"Ga": 6.9, "Hf": 3.45, "O": 65.52, "Si": 2.76, "Sn": 21.38}, "method": "One cell of this glass, which learned potentials quenched from the melt and DFT then relaxed. One cell's values scatter about the glass's. Springs kept the hot anions from pairing. So fast a quench leaves more disorder than a real glass has, and the composition may really crystallise or unmix. VASP then calculated the cells in r²SCAN+rVV10 at one k-point, without spin. A cell counts as relaxed if no force is over 0.15 eV/Å. A learned potential proposes how the ions follow a strain or a field, and directions in which it slides are pinned. That can leave one cell's modulus a fifth too high. The moduli are Voigt's averages, an upper bound. Neighbours are counted within 1.32 times the cation's usual distance to its three nearest anions, and their means are over the cations. The mean bond length averages each kind of bond's median. The formation energy is from the elements' crystals and molecules, whose runs had their own cutoff and k-meshes, with no correction. The electrons' responses are plain r²SCAN's. The spectrum is of independent electrons on a finer mesh, with the empty bands raised by HSE06's shift. Tauc's line is fitted where α is 30,000 to 200,000 per cm, and no gap is given where it ends well below the cells' lowest transitions. The index is at 633 nm, from ε∞ in a finite field, with that spectrum's dispersion.", "check_against_measurements": {"summary": "Against measurements on dense films and bulk glasses of oxides and oxynitrides, this method's mean error, and its root-mean-square error in a change, were: density 1% low and 5% (45 cases); Young's modulus 18% low and 21% (29 cases); index 1% high and 3% (34 cases); dielectric constant κ 3% low and 37% (76 cases); Tauc gap 13% low and 23% (31 cases, and 1 with no value). Over amorphous materials of all sorts, they were 1% high and 2% for 50 bond lengths, and 1% high and 13% for 53 coordination numbers. No formation energy or thermal conductivity was compared.", "properties": {"density": {"bar": "met", "least_change_taken_as_resolved": "12%"}, "Young's modulus": {"bar": "missed, with an error in a change of 21% (23% among films), against a bar of 11% and 64% for predicting no change", "least_change_taken_as_resolved": "26%"}, "refractive index": {"bar": "missed, with an error in a change of 4.1% among films, against a bar of 3.5% and 19% for predicting no change", "least_change_taken_as_resolved": "7%"}, "dielectric constant κ": {"bar": "missed, with an error in a change of 37% (45% among films), against a bar of 15% and 90% for predicting no change", "least_change_taken_as_resolved": "57%"}, "mean bond length": {"bar": "missed, with an error in a change of 2.7% among films, against a bar of 2% and 22% for predicting no change", "least_change_taken_as_resolved": "4%"}, "mean coordination number": {"bar": "missed, with an error in a change of 13% (15% among films), against a bar of 10% and 69% for predicting no change", "least_change_taken_as_resolved": "17%"}}}, "atoms_in_the_cell": {"Ga": 8, "Hf": 4, "O": 66, "Si": 2, "Sn": 21}, "density_g_per_cm3": 6.482, "youngs_modulus_gpa": 117.728, "mean_coordination": 5.6, "mean_bond_length_angstrom": 2.019, "formation_energy_ev_per_atom": -2.078, "bulk_modulus_gpa": 104.12, "shear_modulus_gpa": 44.881, "failures": [], "structure_from_the_learned_potential": {"cubic_cell_side_angstrom": 10.814, "positions_angstrom": {"Ga": [[4.882, 3.307, 6.96], [10.096, 10.669, 2.947], [6.013, 1.913, 9.509], [0.127, 1.44, 0.532], [6.038, 8.967, 2.124], [10.135, 4.539, 1.631], [9.332, 8.679, 4.778], [6.675, 3.865, 4.233]], "Hf": [[3.611, 6.979, 6.924], [6.174, 6.939, 4.529], [2.413, 2.416, 8.655], [9.463, 5.496, 5.027]], "O": [[8.009, 8.358, 0.329], [5.763, 5.224, 3.328], [9.369, 6.19, 6.995], [3.643, 9.069, 7.601], [9.036, 5.761, 0.636], [9.722, 1.002, 7.048], [0.451, 3.097, 1.78], [9.829, 5.839, 2.971], [8.775, 9.697, 8.851], [2.194, 8.178, 10.324], [3.315, 9.742, 1.756], [6.271, 6.09, 0.046], [2.382, 0.065, 5.19], [6.153, 0.986, 0.323], [2.972, 4.27, 9.679], [2.537, 7.935, 5.451], [3.616, 5.191, 1.285], [10.324, 7.521, 9.475], [2.046, 6.413, 7.986], [7.482, 1.711, 8.428], [1.568, 2.195, 10.443], [10.61, 8.198, 1.102], [3.035, 3.39, 6.777], [0.417, 4.75, 5.252], [5.408, 9.07, 0.4], [6.162, 9.912, 8.045], [5.582, 4.752, 7.921], [7.523, 7.188, 8.452], [8.429, 3.28, 1.319], [5.922, 3.576, 10.393], [5.471, 7.944, 6.326], [9.102, 1.357, 3.292], [4.246, 5.902, 5.292], [4.58, 2.118, 8.37], [4.623, 6.984, 9.017], [8.876, 3.564, 6.658], [6.918, 7.419, 2.578], [6.467, 2.385, 3.056], [1.578, 8.759, 3.283], [3.774, 2.453, 1.162], [5.628, 2.781, 5.4], [10.349, 10.263, 4.782], [1.993, 6.222, 3.44], [5.02, 10.432, 5.647], [9.67, 1.915, 10.108], [4.282, 0.608, 3.208], [9.122, 9.052, 2.99], [3.384, 0.183, 9.977], [8.183, 7.196, 4.714], [0.793, 0.242, 1.952], [10.767, 7.396, 4.933], [1.841, 0.652, 7.832], [0.557, 9.205, 7.52], [4.866, 8.428, 3.587], [7.013, 5.293, 5.626], [0.714, 3.19, 7.937], [8.559, 3.804, 4.164], [2.887, 3.513, 3.705], [8.534, 9.138, 6.407], [7.559, 0.869, 5.545], [8.435, 4.353, 9.079], [6.754, 10.574, 2.771], [0.855, 5.194, 0.352], [9.189, 0.186, 1.051], [0.627, 10.291, 10.329], [0.419, 1.906, 5.204]], "Si": [[1.46, 7.459, 4.315], [5.102, 9.444, 6.917]], "Sn": [[6.329, 7.937, 9.887], [9.631, 2.732, 8.363], [7.672, 1.393, 1.761], [3.728, 5.254, 3.343], [1.739, 3.373, 5.292], [1.192, 6.496, 9.741], [7.904, 0.032, 7.411], [4.676, 5.179, 9.996], [9.185, 2.125, 5.168], [7.594, 4.549, 0.07], [2.153, 9.78, 8.928], [9.597, 9.441, 10.599], [8.845, 7.323, 1.956], [9.493, 8.035, 7.779], [0.728, 0.046, 6.249], [5.882, 0.941, 4.352], [2.253, 3.679, 0.87], [3.344, 9.764, 3.941], [1.501, 9.235, 1.223], [7.552, 5.321, 7.553], [4.195, 0.574, 0.981]]}}, "structure_relaxed_by_dft": {"cubic_cell_side_angstrom": 10.77, "positions_angstrom": {"Ga": [[4.791, 3.348, 6.891], [10.102, 10.613, 2.957], [5.937, 1.966, 9.462], [0.12, 1.407, 0.522], [6.058, 8.927, 2.153], [10.091, 4.482, 1.631], [9.302, 8.632, 4.782], [6.643, 3.838, 4.198]], "Hf": [[3.639, 6.885, 6.921], [6.175, 6.902, 4.512], [2.31, 2.537, 8.597], [9.447, 5.425, 5.045]], "O": [[7.958, 8.343, 0.345], [5.764, 5.209, 3.27], [9.302, 6.147, 6.992], [3.616, 9.003, 7.556], [9.022, 5.751, 0.608], [9.682, 1.012, 7.046], [0.423, 2.994, 1.834], [9.793, 5.784, 2.98], [8.796, 9.665, 8.817], [2.185, 8.061, 10.303], [3.315, 9.634, 1.793], [6.223, 6.153, 0.073], [2.397, 0.1, 5.203], [6.19, 1.01, 0.29], [2.872, 4.374, 9.621], [2.584, 7.889, 5.415], [3.63, 5.172, 1.228], [10.331, 7.43, 9.438], [2.029, 6.377, 7.916], [7.407, 1.718, 8.36], [1.6, 2.153, 10.425], [10.574, 8.134, 1.121], [2.938, 3.344, 6.622], [0.489, 4.74, 5.182], [5.403, 9.137, 0.443], [6.14, 9.816, 8.075], [5.401, 4.877, 7.813], [7.491, 7.207, 8.443], [8.371, 3.308, 1.312], [5.865, 3.648, 10.306], [5.482, 7.871, 6.319], [9.088, 1.346, 3.269], [4.229, 5.818, 5.237], [4.488, 2.198, 8.34], [4.585, 7.032, 9.015], [8.867, 3.569, 6.578], [6.919, 7.366, 2.577], [6.445, 2.363, 3.024], [1.523, 8.752, 3.313], [3.852, 2.371, 1.032], [5.554, 2.761, 5.352], [10.314, 10.226, 4.804], [1.995, 6.243, 3.364], [5.036, 10.362, 5.649], [9.599, 1.958, 10.087], [4.26, 0.581, 3.204], [9.091, 9.012, 2.994], [3.451, 0.047, 9.928], [8.167, 7.132, 4.714], [0.837, 0.218, 1.951], [10.735, 7.345, 4.971], [1.796, 0.702, 7.868], [0.587, 9.156, 7.486], [4.861, 8.361, 3.596], [6.956, 5.241, 5.607], [0.613, 3.352, 8.047], [8.531, 3.781, 4.12], [2.835, 3.548, 3.405], [8.486, 9.083, 6.403], [7.523, 0.853, 5.531], [8.281, 4.349, 9.015], [6.754, 10.541, 2.772], [0.864, 5.103, 0.449], [9.186, 0.178, 1.034], [0.646, 10.215, 10.293], [0.414, 1.905, 5.178]], "Si": [[1.457, 7.431, 4.318], [5.088, 9.367, 6.913]], "Sn": [[6.282, 7.998, 9.842], [9.508, 2.757, 8.332], [7.677, 1.398, 1.733], [3.745, 5.324, 3.27], [1.757, 3.323, 5.046], [1.229, 6.334, 9.711], [7.875, 0.018, 7.397], [4.594, 5.239, 10.029], [9.138, 2.101, 5.141], [7.527, 4.599, 0.086], [2.152, 9.712, 8.896], [9.578, 9.365, 10.57], [8.843, 7.276, 1.964], [9.517, 7.99, 7.751], [0.738, 0.074, 6.26], [5.859, 0.926, 4.332], [2.27, 3.561, 0.997], [3.327, 9.696, 3.967], [1.516, 9.151, 1.227], [7.429, 5.388, 7.532], [4.258, 0.455, 0.945]]}}, "run_times": ["melt and quench on the learned potential PET-MAD-S 1.6 (with VASP's single points, to correct its pressure), 6 runs (96 to 104 atoms): 2,833 to 4,982 s each on 16 vCPUs (AMD EPYC, Intel Xeon).", "r²SCAN+rVV10 relaxation in VASP, 6 runs (96 to 104 atoms): 954 to 6,982 s each on 16 vCPUs (AMD EPYC, Intel Xeon).", "r²SCAN response to a field in VASP, 4 runs (99 to 104 atoms): 1,932 to 3,486 s each on 16 vCPUs (AMD EPYC).", "r²SCAN+rVV10 force constants in VASP, 4 runs (99 to 104 atoms): 1,506 to 2,299 s each on 16 vCPUs (AMD EPYC, Intel Xeon).", "r²SCAN+rVV10 elastic constants in VASP, 6 runs (96 to 104 atoms): 2,177 to 4,364 s each on 16 vCPUs (AMD EPYC, Intel Xeon).", "HSE06 levels in VASP, 4 runs (99 to 104 atoms): 321 to 442 s each on 16 vCPUs (AMD EPYC, Intel Xeon).", "r²SCAN optical spectrum in VASP, 4 runs (99 to 104 atoms): 1,466 to 2,478 s each on 16 vCPUs (AMD EPYC)."]}